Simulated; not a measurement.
{"series": "A free film of polar orthorhombic (Pca2₁) Hf0.5Zr0.5O2 with (010) faces, with its lattice free, bare", "what_changes": "the thickness", "about": "These values are gathered from the members' own records, and the series may have further members that aren't given here. A pair of members is compared in the methods that have both. The methods disagree on it if two put it in opposite orders, each by more than any stated margin, and it's otherwise too close to tell if one is within that margin. Signs are counted likewise. A percentage is null where the mean size is within the margin. Agreement between methods doesn't show that they're right.", "quantities": [{"quantity": "the mean surface energy of its two faces, in J/m²", "methods_and_checks": ["Single points, in VASP unless another code is named, on r²SCAN+rVV10 structures that the learned potential PET-MAD searched, at 0 K with static nuclei. One-shot HSE06 is HSE06's energy and levels on r²SCAN+rVV10's orbitals, without self-consistency. r²SCAN+rVV10's bare surface energies, as means over Wulff shapes, against 17 measured on oxides, nearly all by calorimetry on powders: 28% off on average (our mark is 25%), and 7 are too large in size; the changes between them are 79% off (mark 50%), and 37 of 49 go the right way. This missed our marks. The measurements disagree too: monoclinic ZrO2 has 3.45 J/m² by its heat of solution (Radha et al., 2009), and 1.93 by that of adsorbing water (Drazin and Castro, 2015). r²SCAN+rVV10's shifts of the outer atoms, against 18 from diffraction on TiO2, Al2O3, MgO and ZnO: 64% off on average (our mark is 40%), and 12 are too large in size; 16 of 18 have the right sign. This missed our marks. A search with twice the effort, from another seed, found a lower form, by over 0.02 J/m², in 0 of 40 bare films that keep their phase. The largest gain was 0.00 J/m², or 0% of their mean surface energy. The records give the forms so found, but a film with no such start may have missed as much."], "members": [{"member": "2 layers", "note": "It has left its phase, as it was cut."}, {"member": "4 layers", "note": "It isn't the lowest form, as even at the crystal's own lattice a film that we count as having left this phase lies 0.31 J/m² lower in r²SCAN+rVV10.", "r²SCAN+rVV10": 2.154, "r²SCAN": 1.909, "PBEsol": 1.761, "LDA": 1.994, "one-shot HSE06": 1.78, "HSE06": 1.776}, {"member": "6 layers", "note": "It isn't the lowest form, as even at the crystal's own lattice a film that we count as having left this phase lies 0.38 J/m² lower in r²SCAN+rVV10.", "r²SCAN+rVV10": 2.185, "r²SCAN": 1.94, "PBEsol": 1.79, "LDA": 2.02, "one-shot HSE06": 1.812, "HSE06": 1.808}, {"member": "8 layers", "note": "It isn't the lowest form, as even at the crystal's own lattice a film that we count as having left this phase lies 0.11 J/m² lower in r²SCAN+rVV10.", "r²SCAN+rVV10": 2.19, "r²SCAN": 1.945, "PBEsol": 1.795, "LDA": 2.024, "one-shot HSE06": 1.818, "HSE06": 1.813}], "agreement": {"margin": 0.02, "all methods": {"on_each_member's_sign": {"agree": 3, "disagree": 0}, "on_each_pair's_order": {"agree": 2, "disagree": 0, "too_close_to_tell": 1}}, "r²SCAN against r²SCAN+rVV10": {"on_each_member's_sign": {"agree": 3, "disagree": 0}, "on_each_pair's_order": {"agree": 2, "disagree": 0, "too_close_to_tell": 1}, "mean_difference": -0.245, "mean_absolute_difference_as_percent_of_the_mean_size": 11.3, "mean_absolute_difference_in_changes_between_members_as_percent_of_their_mean_size": 0.0}, "PBEsol against r²SCAN+rVV10": {"on_each_member's_sign": {"agree": 3, "disagree": 0}, "on_each_pair's_order": {"agree": 2, "disagree": 0, "too_close_to_tell": 1}, "mean_difference": -0.394, "mean_absolute_difference_as_percent_of_the_mean_size": 18.1, "mean_absolute_difference_in_changes_between_members_as_percent_of_their_mean_size": 5.6}, "LDA against r²SCAN+rVV10": {"on_each_member's_sign": {"agree": 3, "disagree": 0}, "on_each_pair's_order": {"agree": 2, "disagree": 0, "too_close_to_tell": 1}, "mean_difference": -0.164, "mean_absolute_difference_as_percent_of_the_mean_size": 7.5, "mean_absolute_difference_in_changes_between_members_as_percent_of_their_mean_size": 16.7}, "one-shot HSE06 against r²SCAN+rVV10": {"on_each_member's_sign": {"agree": 3, "disagree": 0}, "on_each_pair's_order": {"agree": 2, "disagree": 0, "too_close_to_tell": 1}, "mean_difference": -0.373, "mean_absolute_difference_as_percent_of_the_mean_size": 17.1, "mean_absolute_difference_in_changes_between_members_as_percent_of_their_mean_size": 5.6}, "HSE06 against r²SCAN+rVV10": {"on_each_member's_sign": {"agree": 3, "disagree": 0}, "on_each_pair's_order": {"agree": 2, "disagree": 0, "too_close_to_tell": 1}, "mean_difference": -0.377, "mean_absolute_difference_as_percent_of_the_mean_size": 17.3, "mean_absolute_difference_in_changes_between_members_as_percent_of_their_mean_size": 2.8}}}, {"quantity": "the film's energy over the compound's usual crystal, in meV per cation", "methods_and_checks": ["Single points, in VASP unless another code is named, on r²SCAN+rVV10 structures that the learned potential PET-MAD searched, at 0 K with static nuclei. One-shot HSE06 is HSE06's energy and levels on r²SCAN+rVV10's orbitals, without self-consistency. r²SCAN+rVV10's bare surface energies, as means over Wulff shapes, against 17 measured on oxides, nearly all by calorimetry on powders: 28% off on average (our mark is 25%), and 7 are too large in size; the changes between them are 79% off (mark 50%), and 37 of 49 go the right way. This missed our marks. The measurements disagree too: monoclinic ZrO2 has 3.45 J/m² by its heat of solution (Radha et al., 2009), and 1.93 by that of adsorbing water (Drazin and Castro, 2015). r²SCAN+rVV10's shifts of the outer atoms, against 18 from diffraction on TiO2, Al2O3, MgO and ZnO: 64% off on average (our mark is 40%), and 12 are too large in size; 16 of 18 have the right sign. This missed our marks. A search with twice the effort, from another seed, found a lower form, by over 0.02 J/m², in 0 of 40 bare films that keep their phase. The largest gain was 0.00 J/m², or 0% of their mean surface energy. The records give the forms so found, but a film with no such start may have missed as much."], "members": [{"member": "2 layers", "note": "It has left its phase, as it was cut.", "r²SCAN+rVV10": 883.2, "r²SCAN": 708.2, "PBEsol": 662.2, "LDA": 850.9, "one-shot HSE06": 586.7, "HSE06": 587.7}, {"member": "4 layers", "note": "It isn't the lowest form, as even at the crystal's own lattice a film that we count as having left this phase lies 0.31 J/m² lower in r²SCAN+rVV10.", "r²SCAN+rVV10": 931.6, "r²SCAN": 846.0, "PBEsol": 785.2, "LDA": 869.8, "one-shot HSE06": 804.0, "HSE06": 802.6}, {"member": "6 layers", "note": "It isn't the lowest form, as even at the crystal's own lattice a film that we count as having left this phase lies 0.38 J/m² lower in r²SCAN+rVV10.", "r²SCAN+rVV10": 642.4, "r²SCAN": 590.6, "PBEsol": 549.8, "LDA": 601.3, "one-shot HSE06": 566.9, "HSE06": 566.1}, {"member": "8 layers", "note": "It isn't the lowest form, as even at the crystal's own lattice a film that we count as having left this phase lies 0.11 J/m² lower in r²SCAN+rVV10.", "r²SCAN+rVV10": 492.5, "r²SCAN": 457.7, "PBEsol": 427.2, "LDA": 462.7, "one-shot HSE06": 442.8, "HSE06": 442.3}], "agreement": {"margin": 8.0, "all methods": {"on_each_member's_sign": {"agree": 4, "disagree": 0}, "on_each_pair's_order": {"agree": 6, "disagree": 0}}, "r²SCAN against r²SCAN+rVV10": {"on_each_member's_sign": {"agree": 4, "disagree": 0}, "on_each_pair's_order": {"agree": 6, "disagree": 0}, "mean_difference": -86.8, "mean_absolute_difference_as_percent_of_the_mean_size": 11.8, "mean_absolute_difference_in_changes_between_members_as_percent_of_their_mean_size": 29.2}, "PBEsol against r²SCAN+rVV10": {"on_each_member's_sign": {"agree": 4, "disagree": 0}, "on_each_pair's_order": {"agree": 6, "disagree": 0}, "mean_difference": -131.0, "mean_absolute_difference_as_percent_of_the_mean_size": 17.8, "mean_absolute_difference_in_changes_between_members_as_percent_of_their_mean_size": 33.4}, "LDA against r²SCAN+rVV10": {"on_each_member's_sign": {"agree": 4, "disagree": 0}, "on_each_pair's_order": {"agree": 6, "disagree": 0}, "mean_difference": -41.3, "mean_absolute_difference_as_percent_of_the_mean_size": 5.6, "mean_absolute_difference_in_changes_between_members_as_percent_of_their_mean_size": 6.7}, "one-shot HSE06 against r²SCAN+rVV10": {"on_each_member's_sign": {"agree": 4, "disagree": 0}, "on_each_pair's_order": {"agree": 6, "disagree": 0}, "mean_difference": -137.0, "mean_absolute_difference_as_percent_of_the_mean_size": 18.6, "mean_absolute_difference_in_changes_between_members_as_percent_of_their_mean_size": 50.9}, "HSE06 against r²SCAN+rVV10": {"on_each_member's_sign": {"agree": 4, "disagree": 0}, "on_each_pair's_order": {"agree": 6, "disagree": 0}, "mean_difference": -138.0, "mean_absolute_difference_as_percent_of_the_mean_size": 18.7, "mean_absolute_difference_in_changes_between_members_as_percent_of_their_mean_size": 50.6}}}, {"quantity": "the film's gap, in eV", "methods_and_checks": ["Single points, in VASP unless another code is named, on r²SCAN+rVV10 structures that the learned potential PET-MAD searched, at 0 K with static nuclei. One-shot HSE06 is HSE06's energy and levels on r²SCAN+rVV10's orbitals, without self-consistency. The crystals' ionisation energies in HSE06, one-shot or self-consistent, against 9 from photoemission on oxides and GaN: 7% off on average (our mark is 10%), and 3 are too large in size; the changes between them are 71% off (mark 50%), and 24 of 27 go the right way. This missed our marks. A search with twice the effort, from another seed, found a lower form, by over 0.02 J/m², in 0 of 40 bare films that keep their phase. The largest gain was 0.00 J/m², or 0% of their mean surface energy. The records give the forms so found, but a film with no such start may have missed as much. One-shot gaps are wider than self-consistent ones by 10% in TiO2, 32% in CeO2, and within 5% of them in our other compounds that had both."], "members": [{"member": "2 layers", "note": "It has left its phase, as it was cut.", "r²SCAN+rVV10": 5.3, "one-shot HSE06": 6.58, "HSE06": 6.47}, {"member": "4 layers", "note": "It isn't the lowest form, as even at the crystal's own lattice a film that we count as having left this phase lies 0.31 J/m² lower in r²SCAN+rVV10.", "r²SCAN+rVV10": 4.12, "one-shot HSE06": 5.28, "HSE06": 5.17}, {"member": "6 layers", "note": "It isn't the lowest form, as even at the crystal's own lattice a film that we count as having left this phase lies 0.38 J/m² lower in r²SCAN+rVV10.", "r²SCAN+rVV10": 4.16, "one-shot HSE06": 5.33, "HSE06": 5.23}, {"member": "8 layers", "note": "It isn't the lowest form, as even at the crystal's own lattice a film that we count as having left this phase lies 0.11 J/m² lower in r²SCAN+rVV10.", "r²SCAN+rVV10": 4.17, "one-shot HSE06": 5.34, "HSE06": 5.24}], "agreement": {"margin": 0.05, "all methods": {"on_each_member's_sign": {"agree": 4, "disagree": 0}, "on_each_pair's_order": {"agree": 3, "disagree": 0, "too_close_to_tell": 3}}, "one-shot HSE06 against r²SCAN+rVV10": {"on_each_member's_sign": {"agree": 4, "disagree": 0}, "on_each_pair's_order": {"agree": 3, "disagree": 0, "too_close_to_tell": 3}, "mean_difference": 1.2, "mean_absolute_difference_as_percent_of_the_mean_size": 26.9, "mean_absolute_difference_in_changes_between_members_as_percent_of_their_mean_size": 10.1}, "HSE06 against r²SCAN+rVV10": {"on_each_member's_sign": {"agree": 4, "disagree": 0}, "on_each_pair's_order": {"agree": 3, "disagree": 0, "too_close_to_tell": 3}, "mean_difference": 1.09, "mean_absolute_difference_as_percent_of_the_mean_size": 24.6, "mean_absolute_difference_in_changes_between_members_as_percent_of_their_mean_size": 10.1}}}, {"quantity": "the crystal's ionisation energy through the film's faces, as their mean, in eV", "methods_and_checks": ["Single points, in VASP unless another code is named, on r²SCAN+rVV10 structures that the learned potential PET-MAD searched, at 0 K with static nuclei. One-shot HSE06 is HSE06's energy and levels on r²SCAN+rVV10's orbitals, without self-consistency. The crystals' ionisation energies in HSE06, one-shot or self-consistent, against 9 from photoemission on oxides and GaN: 7% off on average (our mark is 10%), and 3 are too large in size; the changes between them are 71% off (mark 50%), and 24 of 27 go the right way. This missed our marks. A search with twice the effort, from another seed, found a lower form, by over 0.02 J/m², in 0 of 40 bare films that keep their phase. The largest gain was 0.00 J/m², or 0% of their mean surface energy. The records give the forms so found, but a film with no such start may have missed as much. One-shot gaps are wider than self-consistent ones by 10% in TiO2, 32% in CeO2, and within 5% of them in our other compounds that had both."], "members": [{"member": "2 layers", "note": "It has left its phase, as it was cut."}, {"member": "4 layers", "note": "It isn't the lowest form, as even at the crystal's own lattice a film that we count as having left this phase lies 0.31 J/m² lower in r²SCAN+rVV10.", "r²SCAN+rVV10": 7.87, "one-shot HSE06": 8.62, "HSE06": 8.64}, {"member": "6 layers", "note": "It isn't the lowest form, as even at the crystal's own lattice a film that we count as having left this phase lies 0.38 J/m² lower in r²SCAN+rVV10.", "r²SCAN+rVV10": 7.81, "one-shot HSE06": 8.57, "HSE06": 8.57}, {"member": "8 layers", "note": "It isn't the lowest form, as even at the crystal's own lattice a film that we count as having left this phase lies 0.11 J/m² lower in r²SCAN+rVV10.", "r²SCAN+rVV10": 7.74, "one-shot HSE06": 8.49, "HSE06": 8.49}], "agreement": {"margin": 0.05, "all methods": {"on_each_member's_sign": {"agree": 3, "disagree": 0}, "on_each_pair's_order": {"agree": 2, "disagree": 0, "too_close_to_tell": 1}}, "one-shot HSE06 against r²SCAN+rVV10": {"on_each_member's_sign": {"agree": 3, "disagree": 0}, "on_each_pair's_order": {"agree": 2, "disagree": 0, "too_close_to_tell": 1}, "mean_difference": 0.753, "mean_absolute_difference_as_percent_of_the_mean_size": 9.6, "mean_absolute_difference_in_changes_between_members_as_percent_of_their_mean_size": 7.7}, "HSE06 against r²SCAN+rVV10": {"on_each_member's_sign": {"agree": 3, "disagree": 0}, "on_each_pair's_order": {"agree": 3, "disagree": 0}, "mean_difference": 0.76, "mean_absolute_difference_as_percent_of_the_mean_size": 9.7, "mean_absolute_difference_in_changes_between_members_as_percent_of_their_mean_size": 15.4}}}, {"quantity": "the mean strain of the free lattice, in per cent", "methods_and_checks": ["Single points, in VASP unless another code is named, on r²SCAN+rVV10 structures that the learned potential PET-MAD searched, at 0 K with static nuclei. One-shot HSE06 is HSE06's energy and levels on r²SCAN+rVV10's orbitals, without self-consistency. It hasn't been checked against measurements. A search with twice the effort, from another seed, found a lower form, by over 0.02 J/m², in 0 of 40 bare films that keep their phase. The largest gain was 0.00 J/m², or 0% of their mean surface energy. The records give the forms so found, but a film with no such start may have missed as much."], "members": [{"member": "2 layers", "note": "It has left its phase, as it was cut.", "r²SCAN+rVV10": -1.29}, {"member": "4 layers", "note": "It isn't the lowest form, as even at the crystal's own lattice a film that we count as having left this phase lies 0.31 J/m² lower in r²SCAN+rVV10.", "r²SCAN+rVV10": 0.46}, {"member": "6 layers", "note": "It isn't the lowest form, as even at the crystal's own lattice a film that we count as having left this phase lies 0.38 J/m² lower in r²SCAN+rVV10.", "r²SCAN+rVV10": 0.21}, {"member": "8 layers", "note": "It isn't the lowest form, as even at the crystal's own lattice a film that we count as having left this phase lies 0.11 J/m² lower in r²SCAN+rVV10.", "r²SCAN+rVV10": 0.14}]}, {"quantity": "the polar shift in the film's middle, as a percentage of the crystal's", "methods_and_checks": ["Single points, in VASP unless another code is named, on r²SCAN+rVV10 structures that the learned potential PET-MAD searched, at 0 K with static nuclei. One-shot HSE06 is HSE06's energy and levels on r²SCAN+rVV10's orbitals, without self-consistency. It hasn't been checked against measurements. A search with twice the effort, from another seed, found a lower form, by over 0.02 J/m², in 0 of 40 bare films that keep their phase. The largest gain was 0.00 J/m², or 0% of their mean surface energy. The records give the forms so found, but a film with no such start may have missed as much."], "members": [{"member": "2 layers", "note": "It has left its phase, as it was cut."}, {"member": "4 layers", "note": "It isn't the lowest form, as even at the crystal's own lattice a film that we count as having left this phase lies 0.31 J/m² lower in r²SCAN+rVV10.", "r²SCAN+rVV10": 106.0}, {"member": "6 layers", "note": "It isn't the lowest form, as even at the crystal's own lattice a film that we count as having left this phase lies 0.38 J/m² lower in r²SCAN+rVV10.", "r²SCAN+rVV10": 102.0}, {"member": "8 layers", "note": "It isn't the lowest form, as even at the crystal's own lattice a film that we count as having left this phase lies 0.11 J/m² lower in r²SCAN+rVV10.", "r²SCAN+rVV10": 101.0}]}]}